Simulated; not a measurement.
{"formula": "PuB4", "space_group": "P4/mbm", "property": "optical response and colour of a metal", "method": {"name": "r²SCAN", "program": "dft", "known_error": "In our tests on 21 metals, its reflectance near 633 nm missed the measured one by 4 percentage points in the median, but by 19 to 28 in copper, TiN and AuAl₂, and in an earlier test by 38 in VN."}, "notes": ["The spectrum is that of independent particles, without local fields or spin–orbit coupling. The free electrons' damping isn't calculated, but taken as 0.1 eV. The transitions between bands are smeared by 0.1 eV, and their lifetimes, which would smooth peaks and dips, are left out.", "A reflectance is a flat surface's at normal incidence, and the colour is that of its mirror reflection in daylight. They and ε are means over polarisations. The film is free-standing and has that mean ε, and the sunlight is AM1.5G. The sphere is far smaller than the wavelength, and a value for a range is a mean over photon energy.", "The remaining notes are on the crystal's structure and ground state.", "A partly filled 5f shell has several states in r²SCAN, and a calculation can end in one that is up to 0.1 eV per atom above the lowest, with another gap and another ranking of the magnetic orders. In our tests, r²SCAN's volumes for metals with moments on plutonium ran from 6% too small to 10% too large.", "The ground state's moments on plutonium are the spins alone, without the orbital moments that spin–orbit coupling brings. The real moments on plutonium, and their order, may be quite different, and in many such metals they vanish.", "DFT can miss strong correlation in the 5f bands of plutonium, so the real states at the Fermi level may be quite different.", "r²SCAN can give a metal moments that are too large, or that the real one lacks, and can choose the wrong order."], "caution": "Some of these results are doubtful; see the notes after them.", "values": {"unscreened_plasma_energy_of_free_electrons_eV": null, "polarisation_of_plasmon_and_onset": "none, as they are those of the mean ε", "lowest_plasmon_eV": null, "interband_onset_eV": null, "reflectance_percent": {"450 nm": 41, "550 nm": 48, "633 nm": 50, "650 nm": 50}, "permittivity_at_633_nm": {"ε1": 3.5, "ε2": 20}, "interband_ε2": {"0.5 eV": 29, "0.75 eV": 28, "1 eV": 26, "1.25 eV": 24, "1.5 eV": 27, "2 eV": 19, "3 eV": 10, "5 eV": 8.9}, "colour_CIELAB": {"L*": 75, "a*": -1, "b*": 7, "C*": 7}, "sunlight_absorbed_by_an_opaque_piece_percent": 50, "daylight_through_a_10_nm_film_percent": 29, "width_of_hyperbolic_range_eV": 0.0, "absorption_of_a_small_sphere_in_water_um2_per_um3": {"400 to 700 nm": 16, "700 to 1350 nm": 4.5}, "mean_interband_ε2_from_800_to_2500_nm": 26}, "structure": {"cell": {"a": 7.116, "c": 4.039}, "sites": [["Pu", "4g", 0.1867, 0.6867, 0], ["B", "4e", 0, 0, 0.2019], ["B", "4h", 0.4123, 0.9123, 0.5], ["B", "8j", 0.038, 0.1765, 0.5]], "relaxed_in": "r²SCAN", "starting_structure": "a measured one from the Crystallography Open Database"}, "ground_state": {"method": "r²SCAN", "program": "dft", "energy_above_hull_meV_per_atom": 0, "magnetic_order": "antiferromagnetic"}, "notes_on_the_results": {"notes": ["In this method it is a semimetal, whose few free carriers depend on how the Fermi level is smeared. Their plasma energy comes out about 1.0 eV (1.1 across c and 0.7 along c), which is too rough to count as a value, and the plasmon gets none either.", "The mean ε₂ of the transitions between bands is already over 1 at 0.3 eV, the lowest energy that is looked at, so no onset is given.", "At 633 nm, by axis, ε is 5.4 + 16i across c and −0.12 + 26i along c. Depending on the polarisation, it reflects 46% across c and 58% along c, a contrast of 12 points.", "The absorption of a small sphere of it in water has no strong, clear peak between 0.5 and 5 eV, but rises to 39 μm² per μm³ by 5 eV. The sphere's plasmon needs ε₁ near −3.5 and a small ε₂.", "From 1.96 eV to 2.76 eV, ε₁ is negative for one polarisation and positive for another, and that is the widest of several such stretches. But to count as hyperbolic it has to be larger in size than ε₂ in both, and no such range is 0.05 eV wide. Within that stretch it comes nearest at 2.32 eV, where ε is 5.5 + 14i across c and −4.7 + 15i along c.", "These are the figures of the magnetic order that is given, and can change much with that order. The plasma energy and colour can be far off if the moments are false. Correlation, which makes the electrons of a narrow f band heavier, is left out, so the real plasma energies are probably lower. Its magnetic order, with its orbitals, has less symmetry than the structure, and so adds to any difference between polarisations. Domains, or warmth, would average that part out. r²SCAN misplaces the f levels of Pu, so the transitions from or to them are unreliable.", "The remaining notes are on the crystal's structure and ground state.", "In its magnetic order, a distortion shifts atoms by up to 0.01 Å, which is averaged out in the structure that is given."]}, "run_times": {"this_property": ["r²SCAN single point with independent-particle optics (40 atoms, 6×6×6 k-mesh, 233 empty bands, spin-polarised): 60 min on 16 vCPUs (AMD EPYC)."]}}